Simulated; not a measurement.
{"property": "core-level binding energies and their shifts (XPS)", "surface": "bare Ru(0001)", "species": "Mo(NMe2)4 (tetrakis(dimethylamido)molybdenum), adsorbed whole. Its Mo is bonded to 3 Ru of the surface; 3 of its N are each bonded to 1 Ru of the surface; 2 of its H are each bonded to 1 Ru of the surface.", "structure_from": "r²SCAN+rVV10 in our DFT code relaxed it, after a search with a learned potential. It's the lowest structure found in which the adsorbate stays whole, and its reactions, which may lead lower, weren't searched for. In that functional it lies at -4.40 eV from the clean slab and the free adsorbate.", "series": ["Core levels after adsorption of compounds of Mo on bare Ru(0001), changing the ligands", "Core levels after adsorption of the compounds M(NMe2)4 on bare Ru(0001), changing the central atom M", "Core levels after adsorption of Mo(NMe2)4 on the close-packed faces of bare metals, changing the metal", "Core levels after adsorption of Mo(NMe2)4 on the metals, nitrides and oxides that meet in selective deposition, changing the surface", "Core levels after adsorption of Mo(NMe2)4 on Ru(0001), changing how the surface is ended"], "slab": "The slab was cut from the bulk crystal, with 4 atomic layers. The lowest 2 are held at the bulk's places. Here its cell has 64 Ru, Mo, 8 C, 4 N and 24 H in all, on 1.01 nm², which makes 0.99 of the added species per nm².", "definition": "A binding energy is the energy that takes one electron out of that atom's core shell, with the other electrons relaxed and the nuclei held, as in the main line of an X-ray photoelectron spectrum (XPS). It counts from the Fermi level. For a shift from a gas, the clean face's work function is added. A shift is this line less the other, so that a positive one is a higher binding energy. Its initial-state part is the change in the depth of the shell's Kohn–Sham level without a hole, and its final-state part is the rest, which is negative where the hole is better screened. Satellites, multiplets and vibrations are left out.", "method": "Plane-wave PAW DFT in VASP 6.6.1, in r²SCAN, RPBE and PBEsol, all on that one structure, with a cutoff of 450 eV, real-space projectors, Gaussian smearing of 0.15 eV, a shifted 3×3 mesh, and the Coulomb kernel cut off across the vacuum. The PAW files are Ru, Mo_sv, C, N_GW and H. Each energy is the difference of two self-consistent total energies, with and without the hole (ΔSCF). The hole is spherical and has no spin, and the rest of the core is frozen. The runs have no spin. The electron goes to the Fermi level. Our own classical correction, for a charge and its mirror image with the calculated dipole, takes out the repulsion of the hole's periodic images. Charges are Bader's, from critic2, and count the hole's own. They're only a rough guide to a shift, since a hole makes its atom's basin swell, and the border between two atoms of one element moves easily. So a species' gain of Bader electrons overstates what the hole draws from the slab, most of all where its atom is bonded to the surface. A bond here is a distance within about 0.4 Å of the sum of two covalent radii.", "scale": "The calculation gives only differences, so each functional is made to match one measured line of each element, which no shift depends on: Mo 3d5/2 at 227.9 eV from the Fermi level in molybdenum (as given by the X-Ray Data Booklet); N 1s at 405.52 eV in NH3 gas (as given by Jana and Herbert, 2023); C 1s at 290.84 eV in CH4 gas (as given by Wang and Chong, 2025); Ru 3d5/2 at 280 eV from the Fermi level in ruthenium (as given by the X-Ray Data Booklet).", "known_errors": "Our lab check was on faces of metals, clean and with atoms or small molecules. r²SCAN missed 19 measured shifts of the substrate's own top atoms by 0.07 eV on average, or 20% of their mean size (RPBE by 0.06 eV and PBEsol by 0.06 eV), and by 0.1 at most, and had the right sign in 15 of the 15 of 0.2 eV or more. It missed 34 binding energies by 0.20 eV on average, or 0.05% (RPBE by 0.26 eV and PBEsol by 0.27 eV), and by 0.7 at most. In a change of those from one species or surface to another it missed by 0.29 eV, or 23% of the changes' mean size. That met our own marks. It had no case like this one, with such a species on this sort of substrate, so these values' errors may be larger. A transition metal's own line in a compound is less sure: r²SCAN missed 6 measured shifts of Ti, Cr, Fe and Co between gases by 0.45 eV on average, or 18% (HSE06 by 0.30 eV). The scale of Mo is set in a metallic crystal, and carries over to other materials less well. On such scales r²SCAN's binding energies of gases were off from measurements by -0.1 to +0.1 eV for Sn, -1.2 to -0.3 eV for Ti, -1.1 to -0.3 eV for Cr, +0.3 to +0.4 eV for Fe and +0.2 to +0.9 eV for Co (at most 0.3%), and no other element was tested. A distance between such a line and another element's has that error too, and shifts between like compounds should be surer. On the molecules by which we chose the PAW files, r²SCAN's shifts differed on average from those of all-electron PySCF, whose whole core relaxes, by 0.17 eV for Mo (3%; 4 molecules; 0.04 eV in the final-state part alone), 0.04 eV for N (1%; 8 molecules; 0.02 eV in the final-state part alone), 0.05 eV for C (1%; 10 molecules; 0.03 eV in the final-state part alone) and 0.34 eV for Ru (5%; 3 molecules; 0.07 eV in the final-state part alone). In tests on Al, Cu or Ru, a line moved by 0.02 eV on average and 0.07 at most with the holes twice as far apart, at the same coverage (6 holes, in PBEsol); by 0.01 eV on average and 0.02 at most with a finer k-mesh (6 holes, in PBEsol); by 0.04 eV on average and 0.14 at most with a cutoff of 600 eV and exact projectors (6 holes, in r²SCAN). At the top of a tall species the holes' distance moved one by 0.11 eV. No thicker slab of a metal was tested. No shift of a surface species from a free molecule was checked against measurements, and such a one also has the error of the face's vacuum level. The lines are for this coverage, and include the field of the species in the other cells. In three PBEsol tests outside metals, a quarter of the coverage moved a line by 0.14 to 0.37 eV, or 14 to 27% of the species' change to the vacuum level. A line also depends on its structure: bonds 0.02 Å shorter moved one molecule's Hf 4f by 0.22 eV.", "substrate": {"about": "Its own lines are of a hole in a supercell of 96 atoms of the bulk crystal, at the slab's calculated lattice. The scales' crystals have lattices of their own, so even a pure metal's line can differ a little from the one that sets its scale.", "binding_energy_eV": {"Ru 3d5/2": {"r²SCAN": 279.99, "RPBE": 280.0, "PBEsol": 279.99}}, "clean_face's_work_function_eV": {"r²SCAN": 5.05, "RPBE": 4.87, "PBEsol": 5.17}, "work_function_with_the_species_in_r²SCAN_eV": 3.08}, "lines": [{"line": "Mo 3d5/2", "atom": "Mo1", "which_is": "Mo in Mo(NMe2)4, bonded to 4 N, and to 3 Ru of the surface", "atoms_like_it_with_itself": 1, "bond_lengths_ang": {"N": [2.06, 2.08, 2.12, 2.13], "surface Ru": [2.57, 2.58, 2.63]}, "height_over_the_clean_face's_outermost_heavy_atom_ang": 2.2, "binding_energy_eV": {"r²SCAN": 228.82, "RPBE": 228.72, "PBEsol": 228.7}, "shifts": [{"from": "free Mo(NMe2)4's Mo bonded to 4 N", "eV": {"r²SCAN": 0.37, "RPBE": 0.26, "PBEsol": 0.6}, "initial-state_part_in_r²SCAN_eV": 3.57, "final-state_part_in_r²SCAN_eV": -3.2}], "in_r²SCAN": {"bader_charge_without_and_with_the_hole_e": [1.62, 1.16], "species'_gain_of_bader_electrons_with_the_hole": 1.22, "correction_for_the_hole's_images_already_included_eV": 0.0}}, {"line": "N 1s", "atom": "N2", "which_is": "N in Mo(NMe2)4, bonded to 2 C and Mo, and to Ru of the surface", "atoms_like_it_with_itself": 3, "bond_lengths_ang": {"C": [1.46, 1.47], "Mo": [2.06], "surface Ru": [2.13]}, "height_over_the_clean_face's_outermost_heavy_atom_ang": 2.3, "binding_energy_eV": {"r²SCAN": 398.98, "RPBE": 399.0, "PBEsol": 399.15}, "shifts": [{"from": "free Mo(NMe2)4's N bonded to 2 C and Mo", "eV": {"r²SCAN": 0.96, "RPBE": 0.84, "PBEsol": 1.06}, "initial-state_part_in_r²SCAN_eV": 3.21, "final-state_part_in_r²SCAN_eV": -2.25}], "in_r²SCAN": {"bader_charge_without_and_with_the_hole_e": [-1.13, -1.16], "species'_gain_of_bader_electrons_with_the_hole": 0.8, "correction_for_the_hole's_images_already_included_eV": 0.0}}, {"line": "C 1s", "atom": "C3", "which_is": "C in Mo(NMe2)4, bonded to 3 H and N", "atoms_like_it_with_itself": 8, "bond_lengths_ang": {"H": [1.09, 1.1, 1.11], "N": [1.47]}, "height_over_the_clean_face's_outermost_heavy_atom_ang": 2.9, "binding_energy_eV": {"r²SCAN": 285.53, "RPBE": 285.46, "PBEsol": 285.42}, "shifts": [{"from": "free Mo(NMe2)4's C bonded to 3 H and N", "eV": {"r²SCAN": 0.01, "RPBE": -0.16, "PBEsol": 0.05}, "initial-state_part_in_r²SCAN_eV": 2.2, "final-state_part_in_r²SCAN_eV": -2.19}], "in_r²SCAN": {"bader_charge_without_and_with_the_hole_e": [0.29, -0.81], "species'_gain_of_bader_electrons_with_the_hole": 0.67, "range_of_the_like_atoms'_initial-state_shifts_from_this_one_eV": [-0.31, 0.43], "correction_for_the_hole's_images_already_included_eV": -0.01}}, {"line": "N 1s", "atom": "N4", "which_is": "N in Mo(NMe2)4, bonded to 2 C and Mo", "atoms_like_it_with_itself": 1, "bond_lengths_ang": {"C": [1.44, 1.45], "Mo": [2.08]}, "height_over_the_clean_face's_outermost_heavy_atom_ang": 4.3, "doubt": "With a hole in every cell the work function is under 2 eV, so the species probably draws too many electrons. In one such test, putting the holes twice as far apart cut those by 30%, and the line by 0.11 eV. The hole draws much of an electron from the slab, although it lies over 4 Å above the surface. That state may be weak in a spectrum, whose main line would then lie higher.", "binding_energy_eV": {"r²SCAN": 397.76, "RPBE": 397.77, "PBEsol": 397.95}, "shifts": [{"from": "free Mo(NMe2)4's N bonded to 2 C and Mo", "eV": {"r²SCAN": -0.26, "RPBE": -0.39, "PBEsol": -0.13}, "initial-state_part_in_r²SCAN_eV": 1.73, "final-state_part_in_r²SCAN_eV": -1.99}], "in_r²SCAN": {"bader_charge_without_and_with_the_hole_e": [-1.18, -1.16], "species'_gain_of_bader_electrons_with_the_hole": 0.88, "correction_for_the_hole's_images_already_included_eV": -0.08}}, {"line": "Ru 3d5/2", "atom": "Ru5", "which_is": "surface Ru bonded to 9 Ru, and to N and Mo of the species", "atoms_like_it_with_itself": 3, "bond_lengths_ang": {"Ru": "2.65 to 2.86", "species N": [2.13], "species Mo": [2.58]}, "height_over_the_clean_face's_outermost_heavy_atom_ang": 0.2, "binding_energy_eV": {"r²SCAN": 279.98, "RPBE": 279.98, "PBEsol": 279.98}, "shifts": [{"from": "the substrate's own line", "eV": {"r²SCAN": -0.01, "RPBE": -0.02, "PBEsol": -0.01}, "initial-state_part_in_r²SCAN_eV": -0.06, "final-state_part_in_r²SCAN_eV": 0.05}], "in_r²SCAN": {"bader_charge_without_and_with_the_hole_e": [0.04, -0.24], "range_of_the_like_atoms'_initial-state_shifts_from_this_one_eV": [-0.03, 0.03], "correction_for_the_hole's_images_already_included_eV": 0.0}}, {"line": "Ru 3d5/2", "atom": "Ru6", "which_is": "surface Ru bonded to H and 9 Ru", "atoms_like_it_with_itself": 2, "bond_lengths_ang": {"H": [2.05], "Ru": "2.55 to 2.73"}, "height_over_the_clean_face's_outermost_heavy_atom_ang": 0.0, "binding_energy_eV": {"r²SCAN": 279.66, "RPBE": 279.66, "PBEsol": 279.69}, "shifts": [{"from": "the substrate's own line", "eV": {"r²SCAN": -0.34, "RPBE": -0.33, "PBEsol": -0.3}, "initial-state_part_in_r²SCAN_eV": -0.31, "final-state_part_in_r²SCAN_eV": -0.03}], "in_r²SCAN": {"bader_charge_without_and_with_the_hole_e": [-0.02, -0.29], "correction_for_the_hole's_images_already_included_eV": 0.0}}], "agreement_of_the_functionals": {"shifts_whose_sign_they_agree_on": 4, "shifts_whose_sign_they_disagree_on": 0, "other_shifts_within_0.1_eV_of_zero_in_one_or_more": 2, "their_mean_span": "0.18 eV, or 55% of the shifts' mean size"}, "clean_face's_top_atoms'_binding_energies_in_r²SCAN_eV": ["Ru bonded to 9 Ru, 0.0 Å deep: 279.65", "Ru bonded to 12 Ru, 2.0 Å deep: 280.16"], "structure": {"about": "In Å, with z along the outward normal. The atoms with lines are numbered, and the rest of the species and the slab's nearest atoms follow.", "cell_ang": [[10.788, 0.0, 0.0], [-5.394, 9.343, 0.0], [0.0, 0.0, 23.0]], "atoms": ["Mo1 0.00 0.00 0.00", "N2 -0.03 2.06 0.08", "C3 -1.85 -2.26 0.69", "N4 0.00 -0.08 2.08", "Ru5 -1.42 -0.80 -2.01", "Ru6 -4.06 -0.73 -2.22", "C -3.21 -0.39 0.39", "N -1.90 -0.93 0.07", "H -3.49 -0.57 1.43", "H -4.01 -0.95 -0.18", "H -3.30 0.67 0.16", "H -0.93 -2.79 0.44", "H -2.68 -2.88 0.30", "H -1.95 -2.18 1.77", "C 1.15 2.66 0.71", "C -1.19 2.74 0.64", "H 2.07 2.19 0.37", "H 1.08 2.59 1.80", "H 1.21 3.73 0.42", "H -1.21 3.79 0.28", "H -2.13 2.28 0.30", "H -1.16 2.75 1.73", "C 1.90 -2.32 0.61", "N 1.90 -0.96 0.06", "C 3.21 -0.39 0.37", "H 2.06 -2.31 1.70", "H 0.98 -2.85 0.38", "H 2.73 -2.91 0.16", "H 3.51 -0.57 1.41", "H 3.28 0.67 0.15", "H 4.02 -0.95 -0.21", "C 1.11 -0.17 2.99", "C -1.17 0.25 2.86", "H 2.05 -0.35 2.49", "H 0.96 -0.97 3.73", "H 1.23 0.77 3.57", "H -1.46 -0.58 3.53", "H -2.02 0.51 2.25", "H -0.97 1.11 3.53", "Ru 4.05 -0.73 -2.23", "Ru 0.01 1.69 -2.02", "Ru 1.40 -0.78 -2.01", "Ru -8.09 -3.10 -2.24", "Ru -6.75 -5.37 -2.24", "Ru -2.72 -3.10 -2.24", "Ru -5.39 0.05 -4.26", "Ru -4.05 -2.29 -4.28", "Ru -2.67 0.04 -4.26", "Ru -8.07 1.65 -2.24", "Ru -2.73 1.64 -2.24", "Ru -4.04 -5.37 -2.24", "Ru -1.34 -2.27 -4.26", "Ru -5.40 -3.09 -2.23", "Ru -0.01 -3.10 -2.23", "Ru -5.40 1.64 -2.24", "Ru 0.00 0.04 -4.26", "Ru -4.06 3.93 -2.23"]}, "run_times": ["the ground state of a slab in VASP, in PBEsol and then RPBE and then r²SCAN (101 atoms): 1,941 s on 16 vCPUs (AMD EPYC).", "a core hole of a slab in VASP, in PBEsol and then RPBE and then r²SCAN, 6 runs (101 atoms): 1,388 to 2,733 s each on 16 vCPUs (AMD EPYC, Intel Xeon)."]}